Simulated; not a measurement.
{"step": "AlH(CH3)2F* → AlH(CH3)2* + F*", "face": "Al₃Ta(110)", "about": "Part of a network of reactions for the thermal atomic layer deposition of Al3Ta on itself. The slab was cut from the crystal at rev-vdW-DF2's lattice (a = 3.846, c = 8.550 Å), and is 8.1 Å thick, with its lowest 57% of atoms held and Al outermost. In rev-vdW-DF2 it had the lowest surface energy of 23 endings of 9 low-index faces that aren't polar, each in its smallest cell, at chemical potentials midway between those of the film's equilibria with its two neighbouring solids. In rev-vdW-DF2's tests of this slab with Cl, CO and an adatom, a finer k-mesh than the energies' moved an energy of adsorption by up to 0.01 eV (0.7%), a wider cell (where the site was the same) by 0.01 eV (0.6%), and more held layers by 0.04 eV (2.3%), where the percentages are of those energies' mean size.", "method": "Plane-wave PAW DFT in our DFT code. rev-vdW-DF2 made the structures and vibrations, from starts that learned potentials proposed, and r²SCAN+rVV10, optB88-vdW and RPBE are single points on those structures. optB88-vdW is close kin to rev-vdW-DF2, so their agreement shows little, and RPBE has no dispersion, so it binds large fragments too weakly. A star marks what is adsorbed. Each fragment is alone in its cell on a clean face, where a film that grows is crowded and rough. Energies are electronic, with no zero-point energy unless they say so. The slab is Al66Ta18, with its lowest 48 atoms held, in a cell of 1.40 nm² by 25 Å, with a dipole correction. Its k-mesh is 2×2 shifted for structures and 3×3 for energies, which are extrapolated from a Gaussian smearing of 0.2 eV. Each energy had a search for lower electronic states. rev-vdW-DF2's also tested for a magnet, and the other methods have spin only where it found one. Wavenumbers are with the slab held still, so by the reduced mass the stretch of a bond to one of its atoms is too low, by up to about half where that atom is much the lighter. Reactants and products are each at their lowest found, and apart, from runs that aren't among those timed here. For a metal complex that any cycle doses, a whole silane, H2, O2, O3 and N2O, that is only among the forms in which it lands from the gas. Atoms count as bonded within 1.22 times the sum of their covalent radii plus 0.1 Å, and hollows of different stacking aren't told apart.", "search": "The learned potential PET-MAD began 18 scans and 40 guesses with the bonds half made, and refined the lowest, which it also tried at 24 other places. Another learned potential climbed from 32 copies of the lowest tops. DFT tried 5 of the lowest paths, and a lower one may exist. Moves between sites and conformers are taken to be faster than the step. One calculator jumped between all these structures, which is the likely cause of any warning on its trajectory's energy.", "known_errors": ["Against 15 barriers of small molecules on Ru, Rh, Ir and NiAl, derived from measurements (three are those of functionals that match molecular beams, one of them RPBE), the mean absolute error was 0.41 eV (46% of the mean size) in rev-vdW-DF2, 0.50 (55%) in r²SCAN+rVV10, 0.35 (39%) in optB88-vdW and 0.16 (18%) in RPBE. On average rev-vdW-DF2 put the 7 from the gas 0.56 eV (77%) too low, the 5 splittings on the surface 0.29 eV (31%) too low and the 3 recombinations 0.28 eV (22%) too high. In rev-vdW-DF2, 29 differences between them of over 0.2 eV (0.87 on average) were 58% off, and 86% had the right sign. So rev-vdW-DF2 missed our pass mark (0.2 eV and 25%, with differences under 50% off and 85% right in sign). RPBE met it. Trends between faces are barely tested. No measured case had a halogen, a precursor or a large ligand, or was on Mo or a silicide.", "In all 26 whole reactions that were checked against tabulated enthalpies (of metal halides, carbonyls and RuO₄), all four methods put the way from the gaseous precursor to the film too far uphill, by a mean 1.6 to 1.9 eV a molecule (47% to 57% of the mean size). Their spread doesn't show this error, and how it's shared among the steps is unknown.", "A random 162 steps were searched again on PET-MAD alone, about three times as hard and from another seed. In rev-vdW-DF2 its top was over 0.1 eV lower (about 14% of a typical barrier) in 24, and that much higher in 11. Only 10 of the lower ones were converged saddles that lead to the products, and those were at most 0.5 eV lower.", "As a test of the program alone, VASP made r²SCAN+rVV10 single points on the same structures for 1099 steps of smaller fragments without spin. Its barriers differed from our DFT code's by a mean 0.004 eV (0.6% of their mean size), and by at most 0.03."], "outcome": "The top is a saddle that was converged on DFT's forces, with a negative curvature along its mode. DFT relaxations from its two sides gave the structures before and after it. Those could stop at 0.05 eV/Å, so either may be a shelf and no true minimum.", "top_above_the_reactants_eV": {"rev-vdW-DF2": 0.6, "r²SCAN+rVV10": 0.64, "optB88-vdW": 0.68, "RPBE": 0.8, "range": "0.20 eV, 29% of their mean size (0.08 eV without RPBE)"}, "reaction_energy_eV": {"rev-vdW-DF2": 0.22, "r²SCAN+rVV10": 0.13, "optB88-vdW": 0.36, "RPBE": 0.41, "range": "0.28 eV, 100% of their mean size (0.23 eV without RPBE)", "signs": "agree"}, "rates": {"about": "By transition-state theory, at kT/h over the highest in free energy of the top and the two sides, with no tunnelling, diffusion or count of equivalent paths. Where two fragments meet, a constant is per site, and is to be multiplied by both coverages. The adsorbate's atoms vibrate harmonically on a rigid slab, with imaginary modes and those under 50 cm⁻¹ raised to that, which understates the entropy of what is loosely bound.", "°C": [200, 300, 400], "forward": {"rev-vdW-DF2_zero_point_change_to_the_top_eV": -0.04, "rev-vdW-DF2_prefactor_over_the_top_at_300_°C_per_s": "2.7e+12", "log10_rate_constant_per_s": {"rev-vdW-DF2": [6.4, 7.5, 8.2], "r²SCAN+rVV10": [6.0, 7.1, 8.0], "optB88-vdW": [5.5, 6.7, 7.6], "RPBE": [4.2, 5.7, 6.7], "range": [2.2, 1.8, 1.5], "range_without_RPBE": [0.9, 0.8, 0.6]}}, "backward": {"rev-vdW-DF2_zero_point_change_to_the_top_eV": -0.02, "rev-vdW-DF2_prefactor_over_the_top_at_300_°C_per_s": "4.0e+13", "log10_rate_constant_per_s": {"rev-vdW-DF2": [9.7, 10.5, 10.9], "r²SCAN+rVV10": [8.4, 9.3, 10.0], "optB88-vdW": [10.4, 11.0, 11.4], "RPBE": [9.6, 10.3, 10.9], "range": [2.0, 1.7, 1.4], "range_without_RPBE": [2.0, 1.7, 1.4]}}}, "in_rev-vdW-DF2": {"apart": {"AlH(CH3)2F*": "F to 1 Al; H to 1 Al", "AlH(CH3)2*": "Al to 2 Al and 1 Ta; C to 1 Al; H to 1 Al", "F*": "F to 2 Al"}, "along_the_path": {"before": {"eV_against_the_top_on_the_structures_mesh": -0.41, "parting_Al1–F10_Å": 1.84, "bonded": "F to 1 Al; H to 1 Al"}, "top": {"eV_against_the_top_on_the_structures_mesh": 0.0, "parting_Al1–F10_Å": 2.51, "bonded": "Al to 2 Al and 1 Ta; F to 1 Al; H to 1 Al"}, "after": {"eV_against_the_top_on_the_structures_mesh": -0.26, "parting_Al1–F10_Å": 2.96, "bonded": "Al to 3 Al and 1 Ta; F to 2 Al; H to 1 Al"}}, "at_the_top": {"bonds_to_the_slab_Å": {"Al1–Al(s)": [2.75, 3.05], "Al1–Ta(s)": [3.19], "F10–Al(s)": [1.75], "H11–Al(s)": [1.68]}, "own_bonds_Å": {"Al1–C2": 1.99, "Al1–C6": 1.98, "Al1–H11": 1.89}, "bader_charge_e": -1.33, "bader_charges_e": {"Al1": 1.92, "C2": -0.68, "C6": -0.69, "F10": -0.94}, "work_function_eV": {"clean": 4.01, "with_it": 4.51}, "d_band_centre_of_the_bonded_atoms_when_clean_eV": 0.47, "largest_move_of_a_slab_atom_Å": 0.16, "wavenumbers_cm-1": "64i 50 65 85 88 102 119 135 156 182 217 482 534 539 584 637 651 668 697 918 1158 1174 1385 1392 1396 1401 1514 2905 2911 2972 2976 2987 3003", "structure_Å": "Al1 0.00 0.00 1.87; C2 1.73 -0.33 2.79; H3 1.65 -1.24 3.41; H4 1.95 0.52 3.46; H5 2.61 -0.45 2.14; C6 -1.66 0.07 2.95; H7 -2.08 -0.95 3.04; H8 -1.45 0.43 3.97; H9 -2.47 0.70 2.53; F10 0.07 -2.50 1.78; H11 0.41 1.85 1.78; Ta(s) -0.67 -0.21 -1.24; Al(s) 0.70 -2.41 0.15; Al(s) 0.70 2.01 0.13"}}, "run_times": ["a search for a fragment's poses with the learned potential PET-MAD (95 atoms): 536 s on 16 vCPUs (AMD EPYC).", "a search for a step's saddles with the learned potential PET-MAD (95 atoms): 946 s on 16 vCPUs (AMD EPYC).", "rev-vdW-DF2 search for a saddle and its ends in our DFT code, with the learned potential PET-MAD choosing the steps, 2 runs (95 atoms): 495 to 1,231 s each on 16 vCPUs (AMD EPYC, Intel Xeon).", "rev-vdW-DF2 relaxation of a slab in our DFT code (84 atoms): 35 s on 16 vCPUs (AMD EPYC).", "rev-vdW-DF2 single point on a slab in our DFT code, with a search for lower electronic states, 3 runs (84 to 95 atoms): 18 to 654 s each on 16 vCPUs (AMD EPYC, Intel Xeon).", "r²SCAN+rVV10 single point on a slab in our DFT code, with a search for lower electronic states, 2 runs (84 to 95 atoms): 126 to 171 s each on 16 vCPUs (AMD EPYC).", "optB88-vdW single point on a slab in our DFT code, with a search for lower electronic states, 2 runs (84 to 95 atoms): 29 to 92 s each on 16 vCPUs (AMD EPYC, Intel Xeon).", "RPBE single point on a slab in our DFT code, with a search for lower electronic states, 2 runs (84 to 95 atoms): 28 to 48 s each on 16 vCPUs (AMD EPYC).", "searches for saddles and their ends with a learned potential, and not DFT (95 atoms): 29 s on one shared H100.", "rev-vdW-DF2 force constants of an adsorbate by finite differences in our DFT code, 2 runs (95 atoms): 454 to 992 s each on 16 vCPUs (AMD EPYC)."]}